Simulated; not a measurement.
{"formula": "MoNi15Al4", "space_group": "P4/mmm", "property": "electric field gradients and quadrupole couplings", "method": {"name": "r²SCAN", "program": "our DFT code", "known_error": "In our tests on 74 crystals, none a known magnet or with a U, 83 quadrupole couplings lay typically 10% from the measured ones, but small ones can be far off, and in four salts with nearly degenerate d orbitals Fe's Mössbauer splittings were mostly 1.6 to 3 times too large."}, "notes": ["The gradients are for atoms at rest. Vzz is the tensor's principal value of largest size. A coupling is the size of eQVzz/h, for the isotope's tabulated quadrupole moment Q (Stone, IAEA, INDC(NDS)-0833, 2021). A site's number counts its element's sites in the structure's order.", "The gradients are those of the magnetic state, whose order, uneven filling of the orbitals or slight distortion can give a site a gradient or an asymmetry that the structure's symmetry forbids. Where it makes a site's atoms differ, the largest is given. An NQR line leaves out the hyperfine field of that order, which would split it."], "caution": "Some of these results are doubtful; see the notes after them.", "values": {"sites": {"Mo": {"Vzz_1e21_V_per_m2": 3.58, "asymmetry": 0.0, "isotope": "95Mo", "quadrupole_coupling_size_MHz": 1.9, "highest_NQR_line_MHz": 0.571}, "Ni1": {"Vzz_1e21_V_per_m2": -3.27, "asymmetry": 0.0, "isotope": "61Ni", "quadrupole_coupling_size_MHz": 12.8, "highest_NQR_line_MHz": 6.41}, "Ni2": {"Vzz_1e21_V_per_m2": -1.32, "asymmetry": 0.45, "isotope": "61Ni", "quadrupole_coupling_size_MHz": 5.18, "highest_NQR_line_MHz": 2.68}, "Ni3": {"Vzz_1e21_V_per_m2": -3.2, "asymmetry": 0.0, "isotope": "61Ni", "quadrupole_coupling_size_MHz": 12.6, "highest_NQR_line_MHz": 6.28}, "Ni4": {"Vzz_1e21_V_per_m2": -1.0, "asymmetry": 0.0, "isotope": "61Ni", "quadrupole_coupling_size_MHz": 3.93, "highest_NQR_line_MHz": 1.96}, "Ni5": {"Vzz_1e21_V_per_m2": -3.26, "asymmetry": 0.15, "isotope": "61Ni", "quadrupole_coupling_size_MHz": 12.8, "highest_NQR_line_MHz": 6.4}, "Ni6": {"Vzz_1e21_V_per_m2": -2.13, "asymmetry": 0.34, "isotope": "61Ni", "quadrupole_coupling_size_MHz": 8.35, "highest_NQR_line_MHz": 4.26}, "Al1": {"Vzz_1e21_V_per_m2": 0.1, "asymmetry": 0.0, "Vzz_axis": "along c", "isotope": "27Al", "quadrupole_coupling_size_MHz": 0.351, "highest_NQR_line_MHz": 0.105}, "Al2": {"Vzz_1e21_V_per_m2": 0.0}}}, "structure": {"cell": {"a": 3.544, "c": 17.643}, "sites": [["Mo", "1a", 0, 0, 0], ["Ni", "1c", 0.5, 0.5, 0], ["Ni", "2e", 0, 0.5, 0.5], ["Ni", "2h", 0.5, 0.5, 0.2011], ["Ni", "2h", 0.5, 0.5, 0.4003], ["Ni", "4i", 0, 0.5, 0.1008], ["Ni", "4i", 0, 0.5, 0.3018], ["Al", "2g", 0, 0, 0.205], ["Al", "2g", 0, 0, 0.4009]], "relaxed_in": "r²SCAN", "starting_structure": "a calculated one from the Alexandria database"}, "ground_state": {"method": "r²SCAN", "program": "our DFT code", "energy_above_hull_meV_per_atom": 1, "magnetic_order": "ferromagnetic", "kind_of_order_is_decided_in_this_method": false}, "notes_on_the_results": {"notes": ["By Löwdin's projections, Al1's p orbital along the axis of Vzz holds 0.87 electrons, and the two across it 0.85 each on average. These counts move charge from anions to cations, so they compare only between sites with like neighbours, and to about 0.03 electron. In our tests an imbalance of under 0.2 electron followed the gradient poorly.", "At Al2, Vzz is under 0.005 in size, and is counted as zero.", "The gradient at Ni1, Ni2, Ni3, Ni4, Ni5 and Ni6 is less sure than the known error says. In our repeats of gradients over 0.3 × 10²¹ V/m² that passed our other checks, our DFT code's and VASP's sizes differed by over a quarter at 17 of 48 sites of Ni and 12 of 44 of Ir, against 4% of all others.", "At Mo, Ni1, Ni2, Ni3, Ni4, Ni5 and Ni6, a coarser mesh of k-points may change the gradient by up to a quarter, or by 0.04 × 10²¹ V/m² where it is small.", "The remaining notes are on the crystal's structure and ground state.", "The magnetic order is undecided, since the lowest states are too close to rank with confidence. DFT often gives a metal weak moments that the real one lacks, so this one's may not be real."]}, "run_times": {"this_property": ["Our DFT code, r²SCAN single point with electric field gradients, 2 runs (20 atoms, spin-polarised): 53 s (900 k-points) and 1.8 min (392 k-points) on 16 vCPUs.", "Our DFT code, r²SCAN single point (20 atoms, 968 k-points, spin-polarised): 3.5 min on 16 vCPUs (Intel Xeon).", "Together these used 98 vCPU-minutes."]}}